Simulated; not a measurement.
{"formula": "LaEuTe4", "space_group": "P4mm", "property": "Mössbauer parameters", "of": {"nucleus": "151Eu"}, "method": {"name": "r²SCAN+rVV10", "program": "dft", "known_error": "In our tests its isomer shifts missed 26 measured ones by 1.3 mm/s on average, of a range of 14."}, "notes": ["The parameters are for atoms at rest. Velocities are for the γ ray of 21.54 keV. The coupling is eQVzz, for the ground level's tabulated quadrupole moment Q of +903 mb (Stone, IAEA, INDC(NDS)-0833, 2021).", "The isomer shift is against EuF₃, from the density at the nucleus by a straight line that is fitted to the measured shifts of 26 sites. It spreads the shifts of Eu(II) about half as widely again as they are measured. For Eu(III) it has held only in oxides and a fluoride. Beside Cl and Br, r²SCAN left that ion partly divalent, and its shift 4 mm/s too low. We haven't compared this nucleus's calculated couplings with measured ones.", "Spin–orbit coupling is left out, which can move the gradients at and beside Eu and Te. In our tests it moved some heavy elements' by next to nothing, and Bi's in Bi₂Se₃ by over half.", "The gradients are those of the magnetic state, whose order, uneven filling of the orbitals or slight distortion can give a site a gradient or an asymmetry that the structure's symmetry forbids.", "In a metal, Eu that is really trivalent or of intermediate valence can come out too nearly divalent, with a shift that is several mm/s too low.", "The remaining notes are on the crystal's structure and ground state.", "r²SCAN puts Eu's filled 4f levels too high, which narrows the gap of a compound of divalent Eu or closes it, and its volume can be 5% too small."], "caution": "The crystal's structure or ground state is in some doubt; see the notes after the results.", "values": {"sites": {"Eu": {"isomer_shift_mm_per_s": -9.4, "quadrupole_coupling_mm_per_s": 5.31, "Vzz_1e21_V_per_m2": 4.23, "asymmetry": 0, "Vzz_axis": "along c (towards a neighbouring Te)"}}}, "structure": {"cell": {"a": 4.473, "c": 9.425}, "sites": [["La", "1a", 0, 0, 0], ["Eu", "1b", 0.5, 0.5, 0.4328], ["Te", "1a", 0, 0, 0.3508], ["Te", "1b", 0.5, 0.5, 0.0853], ["Te", "2c", 0.5, 0, 0.7206]], "relaxed_in": "r²SCAN+rVV10", "starting_structure": "a guess, made by putting other elements into another crystal's structure, and relaxing or resizing it with learned potentials"}, "ground_state": {"method": "r²SCAN+rVV10", "program": "dft", "energy_above_hull_meV_per_atom": 0, "magnetic_order": "ferromagnetic", "kind_of_order_is_decided_in_this_method": false}, "notes_on_the_results": {"notes": ["No hyperfine field is given, since in our tests at Eu and Gd its contact part was 3 to 8 times the whole measured field.", "The remaining notes are on the crystal's structure and ground state.", "The magnetic order is undecided, since the lowest states are too close to rank with confidence.", "r²SCAN+rVV10 can choose the wrong magnetic order in a metal."]}, "run_times": {"this_property": ["r²SCAN+rVV10 single point with electric field gradients, 2 runs (6 atoms, spin-polarised): 2.0 min (980 k-points) and 2.8 min (1,944 k-points) on 16 vCPUs (Intel Xeon)."]}}